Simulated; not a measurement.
{"formula": "PdIn", "space_group": "Pm-3m", "property": "relaxed structure and ground state", "method": {"name": "revPBE", "program": "dft", "in_general": "The crystal is relaxed with density functional theory in a plane-wave PAW code, using revPBE, a GGA functional, with spin. DFT starts from a learned potential's guess (PET-MAD or PET-OMat) where that lies near the starting structure, and from the starting structure too where the guess goes far. A few collinear magnetic orders are tried wherever a moment survives, and the relaxation keeps the starting symmetry unless such an order lowers it. All this is at 0 K, for perfectly ordered crystals, without zero-point energy, spin–orbit coupling, a Hubbard U or long-range dispersion forces."}, "structure": {"cell": {"a": 3.33}, "sites": [["Pd", "1a", 0, 0, 0], ["In", "1b", 0.5, 0.5, 0.5]], "relaxed_in": "revPBE", "starting_structure": "a calculated one from the Materials Project", "before_relaxation": {"space_group": "Pm-3m", "cell": {"a": 3.272}, "sites": [["Pd", "1a", 0, 0, 0], ["In", "1b", 0.5, 0.5, 0.5]]}}, "values": {"volume_Å3_per_atom": 18.46, "density_g_per_cm3": 9.95, "formation_energy_eV_per_atom": -0.473, "band_gap_eV": 0.0, "magnetic_order": "none"}, "notes_on_the_results": {"notes": ["Relaxed PdIn: space group Pm-3m, 2 atoms in the primitive cell, 18.46 Å³ per atom, 9.95 g/cm³", "Neighbours: Pd has 8 In at 2.88 Å and 6 Pd at 3.33 Å. In has 8 Pd at 2.88 Å and 6 In at 3.33 Å.", "Formation energy: −0.473 eV per atom, from fcc Pd (space group Fm-3m, ferromagnetic in revPBE, unlike the real metal) and tetragonal In (space group I4/mmm).", "Magnetism: no moments. No lower state came from starting with parallel spins.", "Band gap (revPBE): none, so it is a metal. The density of states at the Fermi level, averaged over about 0.1 eV, is 0.41 per eV per atom."]}, "run_times": {"this_calculation": ["revPBE single point, 4 runs (2 atoms): from 3 s (256 k-points, spin-polarised) to 4 s (1,458 k-points, spin-polarised, light settings) on 4 vCPUs (AMD EPYC), summing to 14 s.", "revPBE relaxation, 2 runs (2 atoms): 5 s (2,916 k-points, 5 steps) and 6 s (5,488 k-points, 4 steps) on 4 vCPUs (AMD EPYC).", "revPBE single point with band energies (2 atoms, 1,372 k-points, bands at 204 k-points): 4 s on 4 vCPUs (AMD EPYC).", "Together these used 1.9 vCPU-minutes."]}}